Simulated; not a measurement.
{"material": "CoAl on AlN(000-1)", "family": "contacts to nitride semiconductors", "design": {"semiconductor": "AlN", "face": "(000-1)", "contact": "CoAl"}, "name": "CoAl on AlN(000-1)", "semiconductor": "AlN", "semiconductor_face": "(000-1)", "contact": "CoAl", "contact_structure": "CsCl type", "contact_space_group": "Pm-3m", "spin": "none, so any magnetic order is left out", "terminating_element": null, "segregated_element": null, "method": "Periodic cells of alternating semiconductor and contact, each with two interfaces and its own orientation of the contact, which takes the strain. The learned potential PET-MAD chose each cell's endings and arrangement. Our DFT code then relaxed all but the semiconductor's middle in r²SCAN (PAW, 480 eV). A barrier joins r²SCAN's Fermi level to the bulk's HSE06 band edges through the electrostatic potential in that middle, with spin–orbit coupling in the valence edge. It is the named face's, and the interface energy is the mean of that face's and the opposite one's. The interface energy is against the bulk semiconductor and the strained contact, whose strain energy is the learned potential's, at the chemical potentials given, which are in the middle of any range that is left free, and against the pure element for any added atoms. That with no reservoir has each cell at the potentials that favour it least, of those that the two crystals allow. A relaxation has settled once its forces are under 0.12 eV/Å and the next step promises under 0.03 eV, or once they are under 0.35 eV/Å and two steps have gained under 0.03 eV.", "check_against_measurements": {"summary": "This method failed its comparison with measurements on such contacts. Against published electron barriers of 13 contacts on GaN and AlN, it was 1.16 eV off (root mean square), though studies of n-type and p-type layers differ by more than that among themselves. Within one study, the difference between two contacts was 1.00 eV off, which is worse than the 0.42 eV of predicting none. AlGaN₂, BN, most compounds and interface energies are unchecked. That comparison came before the search was made to favour stoichiometric faces, and a rerun of most of its cases was still worse than predicting none. The calculated gaps of GaN and AlN are 3.15 and 5.61 eV, against a measured 3.43 (Liu et al., MRS Proceedings) and 6.02 (Physical Review B 82, 075208, 2010). So these values are this method's, and aren't known to be a real contact's.", "properties": {}}, "notes": ["on this polar face the barrier is rough, as the potential's slope in the semiconductor's middle is followed in a straight line to the face", "every interface is clean and at 0 K; the search lets the outer 3 to 4 Å of each crystal mix, which for a reactive metal can take up most or all of the contact, as that may be only 11 Å thick", "the search is short and can miss the lowest arrangement, and the barriers have no image lowering or band bending", "the k-mesh is shifted to leave out the zone's centre, so states at a band's very edge aren't sampled; a negative barrier means that the Fermi level lies in the band, and its size is rough", "VASP supplied the band edges' small steps from the k-mesh to the true extrema, and the spin–orbit shift", "in choosing the cells, any more or less N than a stoichiometric face has was priced at whichever end of the semiconductor's range of chemical potentials favours it least", "the search could add or remove outer atoms, so the element that meets the contact needn't be the one that usually ends this face"], "electron_barrier_eV": 1.68, "hole_barrier_eV": 3.92, "hse06_band_gap_eV": 5.61, "interface_energy_J_per_m2": 1.79, "interface_energy_with_no_reservoir_J_per_m2": 2.15, "values_are": "means over the cells", "cells_without_a_result": 0, "barrier_standard_error_eV": 0.16, "barrier_standard_error_is": "from the 0.27 eV by which such a contact's cells usually scatter", "chemical_potentials_against_the_elements_eV": {"Al": -0.54, "N": -2.72, "Co": -0.54}, "cells": [{"contact_face": "(100)", "contact_strains_percent": [-1.0, -4.8], "area_angstrom2": 75.2, "formula": "Al131Co45N81", "electron_barrier_eV": 1.79, "hole_barrier_eV": 3.82, "interface_energy_J_per_m2": 1.92, "rough_electron_barrier_at_the_opposite_face_eV": 2.02, "k_mesh": [6, 2, 1], "largest_force_eV_per_angstrom": 0.09, "relaxation_settled": true, "thickest_mixed_layer_angstrom": 0.0, "contact_atoms": 95, "contact_atoms_over_3.6_angstrom_from_the_semiconductors": 69, "structure_from_the_learned_potential": {"lattice_angstrom": [[4.659, 2.69, 0.0], [-9.318, 10.759, 0.0], [2.128, -0.95, 36.954]], "species": ["Co", "Co", "Co", "Co", "Co", "Co", "Co", "Co", "Co", "Co", "Al", "Al", "Al", "Al", "Al", "Al", "Al", "Al", "Al", "Al", "Co", "Co", "Co", "Co", "Co", "Al", "Al", "Al", "Al", "Al", "Al", "Al", "Al", "Al", "N", "N", "N", "N", "N", "N", "N", "N", "N", "Al", "Al", "Al", "Al", "Al", "Al", "Al", "Al", "Al", "N", "N", "N", "N", "N", "N", "N", "N", "N", "Al", "Al", "Al", "Al", "Al", "Al", "Al", "Al", "Al", "N", "N", "N", "N", "N", "N", "N", "N", "N", "Al", "Al", "Al", "Al", "Al", "Al", "Al", "Al", "Al", "N", "N", "N", "N", "N", "N", "N", "N", "N", "Al", "Al", "Al", "Al", "Al", "Al", "Al", "Al", "Al", "N", "N", "N", "N", "N", "N", "N", "N", "N", "Al", "Al", "Al", "Al", "Al", "Al", "Al", "Al", "Al", "N", "N", "N", "N", "N", "N", "N", "N", "N", "Al", "Al", "Al", "Al", "Al", "Al", "Al", "Al", "Al", "N", "N", "N", "N", "N", "N", "N", "N", "N", "Al", "Al", "Al", "Al", "Al", "Al", "Al", "Al", "Al", "N", "N", "N", "N", "N", "N", "N", "N", "N", "Al", "Al", "Al", "Al", "Al", "Al", "Al", "Al", "Al", "N", "N", "N", "N", "N", "N", "N", "N", "N", "Al", "Al", "Al", "Al", "Al", "Al", "Al", "Al", "Al", "Al", "Co", "Co", "Co", "Co", "Co", "Co", "Co", "Co", "Co", "Co", "Al", "Al", "Al", "Al", "Al", "Al", "Al", "Al", "Al", "Al", "Co", "Co", "Co", "Co", "Co", "Co", "Co", "Co", "Co", "Co", "Al", "Al", "Al", "Al", "Al", "Al", "Al", "Al", "Al", "Al", "Co", "Co", "Co", "Co", "Co", "Co", "Co", "Co", "Co", "Co", "Al", "Al", "Al", "Al", "Al", "Al", "Al", "Al", "Al", "Al"], "cartesian_positions_angstrom": [[-4.135, 5.193, -14.618], [3.339, 2.993, -14.612], [-6.892, 9.989, -14.6], [-5.507, 7.594, -14.574], [1.029, 1.616, -14.578], [1.931, 5.415, -14.581], [-0.386, 4.031, -14.58], [-1.801, 6.51, -14.566], [-4.58, 11.35, -14.554], [-3.183, 8.933, -14.545], [0.044, 5.977, -13.197], [-2.299, 4.644, -13.14], [1.512, 3.474, -13.135], [-8.756, 10.547, -13.129], [-1.284, 8.417, -13.115], [-2.685, 10.845, -13.106], [-0.86, 2.105, -13.109], [-6.436, 11.88, -13.107], [-5.063, 9.465, -13.076], [-3.668, 7.043, -13.075], [1.825, 5.507, -11.863], [-0.337, 3.943, -11.823], [-1.736, 6.482, -11.793], [-4.581, 11.419, -11.785], [-3.146, 8.948, -11.763], [1.546, 2.758, -10.338], [-4.651, 13.416, -10.322], [-3.128, 5.361, -10.295], [-6.256, 10.747, -10.276], [-4.677, 8.063, -10.226], [-1.524, 8.142, -10.168], [-3.039, 10.766, -10.164], [-0.014, 5.46, -10.158], [-1.465, 2.616, -10.075], [1.523, 0.934, -9.733], [-4.654, 11.628, -9.695], [-3.074, 3.58, -9.686], [-1.586, 6.322, -9.665], [3.134, 3.512, -9.649], [0.017, 3.632, -9.646], [-3.11, 8.973, -9.636], [-4.634, 6.282, -9.631], [-6.195, 8.979, -9.626], [1.544, 0.904, -7.782], [-4.661, 11.65, -7.749], [-1.572, 6.291, -7.724], [3.117, 3.542, -7.732], [-3.097, 3.583, -7.724], [-4.651, 6.281, -7.714], [-6.207, 8.978, -7.713], [-3.114, 8.968, -7.703], [0.012, 3.597, -7.71], [-1.545, 2.672, -7.207], [-0.006, 5.395, -7.194], [-6.219, 10.776, -7.192], [-3.108, 10.762, -7.182], [-9.3, 10.745, -7.186], [-3.101, 5.37, -7.178], [-1.554, 8.075, -7.174], [1.548, 2.684, -7.18], [-4.658, 8.07, -7.162], [-6.215, 10.768, -5.265], [-4.66, 8.072, -5.246], [-3.109, 10.764, -5.255], [-3.103, 5.377, -5.251], [-1.552, 8.072, -5.25], [-1.55, 2.681, -5.264], [-0.001, 5.382, -5.257], [0.009, -0.004, -5.264], [1.555, 2.683, -5.259], [1.552, 0.896, -4.689], [-6.214, 8.971, -4.696], [-4.661, 11.655, -4.692], [-4.656, 6.274, -4.692], [-3.105, 8.968, -4.692], [-3.103, 3.581, -4.7], [-1.552, 6.276, -4.694], [3.109, 3.582, -4.7], [-0.002, 3.586, -4.703], [1.553, 0.897, -2.781], [-6.212, 8.966, -2.781], [-4.659, 11.656, -2.781], [-4.659, 6.276, -2.781], [-3.106, 8.966, -2.781], [-3.106, 3.586, -2.781], [-1.553, 6.276, -2.781], [3.106, 3.586, -2.781], [0.0, 3.586, -2.781], [-6.212, 10.759, -2.193], [-4.659, 8.069, -2.193], [-3.106, 10.759, -2.193], [-3.106, 5.38, -2.193], [-1.553, 8.069, -2.193], [-1.553, 2.69, -2.193], [0.0, 5.38, -2.193], [0.0, 0.0, -2.193], [1.553, 2.69, -2.193], [-6.212, 10.759, -0.294], [-4.659, 8.069, -0.294], [-3.106, 10.759, -0.294], [-3.106, 5.38, -0.294], [-1.553, 8.069, -0.294], [-1.553, 2.69, -0.294], [0.0, 5.38, -0.294], [0.0, 0.0, -0.294], [1.553, 2.69, -0.294], [1.553, 0.897, 0.294], [-6.212, 8.966, 0.294], [-4.659, 11.656, 0.294], [-4.659, 6.276, 0.294], [-3.106, 8.966, 0.294], [-3.106, 3.586, 0.294], [-1.553, 6.276, 0.294], [3.106, 3.586, 0.294], [0.0, 3.586, 0.294], [1.553, 0.897, 2.193], [-6.212, 8.966, 2.193], [-4.659, 11.656, 2.193], [-4.659, 6.276, 2.193], [-3.106, 8.966, 2.193], [-3.106, 3.586, 2.193], [-1.553, 6.276, 2.193], [3.106, 3.586, 2.193], [0.0, 3.586, 2.193], [-6.212, 10.759, 2.781], [-4.659, 8.069, 2.781], [-3.106, 10.759, 2.781], [-3.106, 5.38, 2.781], [-1.553, 8.069, 2.781], [-1.553, 2.69, 2.781], [0.0, 5.38, 2.781], [0.0, 0.0, 2.781], [1.553, 2.69, 2.781], [-6.212, 10.761, 4.669], [-4.657, 8.068, 4.67], [-3.104, 10.758, 4.669], [-3.104, 5.378, 4.673], [-1.55, 8.066, 4.673], [-1.553, 2.691, 4.673], [0.0, 5.379, 4.675], [0.0, 0.001, 4.67], [1.552, 2.693, 4.673], [1.551, 0.9, 5.278], [-6.211, 8.967, 5.274], [-4.657, 11.656, 5.275], [-4.656, 6.274, 5.285], [-3.103, 8.962, 5.277], [-3.106, 3.585, 5.293], [-1.553, 6.271, 5.291], [3.105, 3.589, 5.287], [-0.004, 3.587, 5.293], [-6.215, 8.974, 7.153], [-3.101, 8.96, 7.156], [-4.655, 11.65, 7.154], [1.55, 0.905, 7.158], [-4.662, 6.278, 7.168], [3.105, 3.584, 7.169], [1.55, 6.275, 7.177], [-1.55, 6.272, 7.176], [-0.002, 3.591, 7.178], [-3.098, 10.75, 7.768], [-6.216, 10.771, 7.768], [-4.664, 8.076, 7.776], [-4.656, 13.442, 7.781], [-1.547, 8.062, 7.785], [1.551, 2.698, 7.79], [0.005, 5.381, 7.81], [-3.111, 5.376, 7.814], [-1.559, 2.686, 7.818], [-3.078, 10.733, 9.639], [-6.22, 10.794, 9.64], [-4.67, 8.114, 9.645], [-9.284, 10.729, 9.65], [-1.539, 8.059, 9.661], [1.552, 2.704, 9.666], [-3.105, 5.409, 9.683], [-1.528, 2.68, 9.687], [0.005, 5.38, 9.69], [-3.087, 8.93, 10.273], [1.534, 0.927, 10.276], [-6.245, 9.017, 10.276], [-4.631, 11.601, 10.281], [-1.544, 6.266, 10.295], [-0.001, 3.596, 10.298], [-4.693, 6.322, 10.332], [3.125, 3.537, 10.35], [1.54, 6.272, 10.434], [-6.553, 9.414, 12.173], [-4.422, 11.102, 12.175], [-2.988, 8.62, 12.187], [-5.145, 6.967, 12.198], [1.33, 1.14, 12.193], [3.488, 2.772, 12.208], [-1.549, 6.127, 12.221], [-0.11, 3.634, 12.225], [-3.801, 4.629, 12.282], [2.147, 5.085, 12.292], [-2.452, 10.381, 13.634], [-6.192, 11.473, 13.637], [-4.775, 9.036, 13.636], [-8.514, 10.136, 13.64], [-1.061, 7.945, 13.663], [-3.362, 6.614, 13.666], [1.714, 3.132, 13.671], [-0.584, 1.807, 13.675], [0.315, 5.53, 13.704], [-1.961, 4.216, 13.709], [-4.318, 10.927, 15.113], [-6.648, 9.584, 15.115], [-5.25, 7.162, 15.125], [3.601, 2.589, 15.133], [-2.921, 8.507, 15.134], [1.272, 1.242, 15.145], [-3.853, 4.741, 15.161], [2.204, 5.008, 15.167], [-1.526, 6.09, 15.179], [-0.123, 3.659, 15.186], [-1.058, 7.975, 16.605], [-2.453, 10.39, 16.583], [-8.51, 10.115, 16.586], [-0.59, 1.775, 16.614], [-1.99, 4.202, 16.62], [-3.39, 6.628, 16.601], [-4.785, 9.046, 16.58], [-6.179, 11.462, 16.585], [1.742, 3.122, 16.615], [0.341, 5.548, 16.624], [-1.526, 6.091, 18.048], [-2.922, 8.512, 18.03], [-4.315, 10.923, 18.022], [3.605, 2.581, 18.038], [2.204, 5.007, 18.056], [-3.854, 4.746, 18.048], [-5.252, 7.168, 18.031], [-6.646, 9.579, 18.022], [1.275, 1.236, 18.037], [-0.126, 3.662, 18.056], [-1.059, 7.979, 19.489], [-2.45, 10.388, 19.481], [-8.506, 10.11, 19.462], [-0.591, 1.775, 19.494], [-1.992, 4.207, 19.482], [-3.389, 6.634, 19.47], [-4.78, 9.043, 19.462], [-6.177, 11.456, 19.462], [1.739, 3.118, 19.495], [0.337, 5.551, 19.499], [-1.529, 6.106, 20.928], [-2.915, 8.514, 20.932], [-4.312, 10.919, 20.914], [3.604, 2.572, 20.923], [2.198, 5.006, 20.934], [-3.862, 4.759, 20.929], [-5.247, 7.166, 20.934], [-6.639, 9.574, 20.915], [1.278, 1.225, 20.921], [-0.128, 3.662, 20.937]]}, "structure_relaxed_in_r2scan": {"lattice_angstrom": [[4.659, 2.69, 0.0], [-9.318, 10.759, 0.0], [2.137, -0.945, 36.981]], "species": ["Co", "Co", "Co", "Co", "Co", "Co", "Co", "Co", "Co", "Co", "Al", "Al", "Al", "Al", "Al", "Al", "Al", "Al", "Al", "Al", "Co", "Co", "Co", "Co", "Co", "Al", "Al", "Al", "Al", "Al", "Al", "Al", "Al", "Al", "N", "N", "N", "N", "N", "N", "N", "N", "N", "Al", "Al", "Al", "Al", "Al", "Al", "Al", "Al", "Al", "N", "N", "N", "N", "N", "N", "N", "N", "N", "Al", "Al", "Al", "Al", "Al", "Al", "Al", "Al", "Al", "N", "N", "N", "N", "N", "N", "N", "N", "N", "Al", "Al", "Al", "Al", "Al", "Al", "Al", "Al", "Al", "N", "N", "N", "N", "N", "N", "N", "N", "N", "Al", "Al", "Al", "Al", "Al", "Al", "Al", "Al", "Al", "N", "N", "N", "N", "N", "N", "N", "N", "N", "Al", "Al", "Al", "Al", "Al", "Al", "Al", "Al", "Al", "N", "N", "N", "N", "N", "N", "N", "N", "N", "Al", "Al", "Al", "Al", "Al", "Al", "Al", "Al", "Al", "N", "N", "N", "N", "N", "N", "N", "N", "N", "Al", "Al", "Al", "Al", "Al", "Al", "Al", "Al", "Al", "N", "N", "N", "N", "N", "N", "N", "N", "N", "Al", "Al", "Al", "Al", "Al", "Al", "Al", "Al", "Al", "N", "N", "N", "N", "N", "N", "N", "N", "N", "Al", "Al", "Al", "Al", "Al", "Al", "Al", "Al", "Al", "Al", "Co", "Co", "Co", "Co", "Co", "Co", "Co", "Co", "Co", "Co", "Al", "Al", "Al", "Al", "Al", "Al", "Al", "Al", "Al", "Al", "Co", "Co", "Co", "Co", "Co", "Co", "Co", "Co", "Co", "Co", "Al", "Al", "Al", "Al", "Al", "Al", "Al", "Al", "Al", "Al", "Co", "Co", "Co", "Co", "Co", "Co", "Co", "Co", "Co", "Co", "Al", "Al", "Al", "Al", "Al", "Al", "Al", "Al", "Al", "Al"], "cartesian_positions_angstrom": [[-4.144, 5.185, -14.647], [3.33, 2.98, -14.655], [-6.904, 9.981, -14.632], [-5.518, 7.586, -14.601], [1.018, 1.606, -14.62], [1.922, 5.406, -14.62], [-0.396, 4.027, -14.611], [-1.811, 6.498, -14.599], [-4.591, 11.344, -14.589], [-3.194, 8.926, -14.573], [0.038, 5.968, -13.216], [-2.305, 4.63, -13.153], [1.504, 3.46, -13.174], [-8.775, 10.542, -13.164], [-1.3, 8.395, -13.144], [-2.711, 10.837, -13.131], [-0.875, 2.102, -13.158], [-6.448, 11.87, -13.14], [-5.066, 9.47, -13.097], [-3.669, 7.034, -13.099], [1.826, 5.456, -11.888], [-0.336, 3.917, -11.836], [-1.738, 6.469, -11.794], [-4.6, 11.441, -11.786], [-3.149, 8.94, -11.774], [1.563, 2.774, -10.387], [-4.637, 13.425, -10.354], [-3.135, 5.356, -10.344], [-6.264, 10.757, -10.325], [-4.677, 8.06, -10.282], [-1.511, 8.148, -10.218], [-3.035, 10.774, -10.22], [-0.014, 5.462, -10.207], [-1.465, 2.608, -10.122], [1.528, 0.946, -9.718], [-4.65, 11.633, -9.687], [-3.078, 3.579, -9.67], [-1.579, 6.322, -9.663], [3.148, 3.515, -9.633], [0.013, 3.628, -9.643], [-3.102, 8.978, -9.645], [-4.632, 6.284, -9.621], [-6.194, 8.985, -9.632], [1.545, 0.908, -7.808], [-4.66, 11.652, -7.789], [-1.57, 6.291, -7.764], [3.119, 3.546, -7.751], [-3.099, 3.586, -7.755], [-4.651, 6.282, -7.741], [-6.207, 8.979, -7.748], [-3.112, 8.97, -7.752], [0.012, 3.596, -7.746], [-1.547, 2.677, -7.187], [-0.007, 5.393, -7.178], [-6.218, 10.776, -7.181], [-3.108, 10.762, -7.172], [-9.299, 10.746, -7.169], [-3.099, 5.374, -7.163], [-1.556, 8.075, -7.162], [1.549, 2.689, -7.163], [-4.656, 8.075, -7.154], [-6.214, 10.768, -5.279], [-4.659, 8.074, -5.261], [-3.109, 10.763, -5.272], [-3.103, 5.378, -5.264], [-1.554, 8.073, -5.265], [-1.55, 2.683, -5.275], [-0.002, 5.384, -5.27], [0.009, -0.005, -5.274], [1.554, 2.685, -5.268], [1.553, 0.897, -4.675], [-6.214, 8.971, -4.682], [-4.66, 11.655, -4.678], [-4.657, 6.276, -4.679], [-3.105, 8.97, -4.677], [-3.103, 3.583, -4.684], [-1.552, 6.278, -4.679], [3.109, 3.584, -4.684], [-0.002, 3.589, -4.686], [1.553, 0.897, -2.781], [-6.212, 8.966, -2.781], [-4.659, 11.656, -2.781], [-4.659, 6.276, -2.781], [-3.106, 8.966, -2.781], [-3.106, 3.586, -2.781], [-1.553, 6.276, -2.781], [3.106, 3.586, -2.781], [0.0, 3.586, -2.781], [-6.212, 10.759, -2.193], [-4.659, 8.069, -2.193], [-3.106, 10.759, -2.193], [-3.106, 5.38, -2.193], [-1.553, 8.069, -2.193], [-1.553, 2.69, -2.193], [0.0, 5.38, -2.193], [0.0, 0.0, -2.193], [1.553, 2.69, -2.193], [-6.212, 10.759, -0.294], [-4.659, 8.069, -0.294], [-3.106, 10.759, -0.294], [-3.106, 5.38, -0.294], [-1.553, 8.069, -0.294], [-1.553, 2.69, -0.294], [0.0, 5.38, -0.294], [0.0, 0.0, -0.294], [1.553, 2.69, -0.294], [1.553, 0.897, 0.294], [-6.212, 8.966, 0.294], [-4.659, 11.656, 0.294], [-4.659, 6.276, 0.294], [-3.106, 8.966, 0.294], [-3.106, 3.586, 0.294], [-1.553, 6.276, 0.294], [3.106, 3.586, 0.294], [0.0, 3.586, 0.294], [1.553, 0.897, 2.193], [-6.212, 8.966, 2.193], [-4.659, 11.656, 2.193], [-4.659, 6.276, 2.193], [-3.106, 8.966, 2.193], [-3.106, 3.586, 2.193], [-1.553, 6.276, 2.193], [3.106, 3.586, 2.193], [0.0, 3.586, 2.193], [-6.212, 10.759, 2.781], [-4.659, 8.069, 2.781], [-3.106, 10.759, 2.781], [-3.106, 5.38, 2.781], [-1.553, 8.069, 2.781], [-1.553, 2.69, 2.781], [0.0, 5.38, 2.781], [0.0, 0.0, 2.781], [1.553, 2.69, 2.781], [-6.213, 10.763, 4.679], [-4.658, 8.07, 4.68], [-3.104, 10.758, 4.678], [-3.106, 5.378, 4.684], [-1.55, 8.066, 4.683], [-1.554, 2.691, 4.684], [-0.0, 5.379, 4.687], [-0.001, 0.002, 4.681], [1.551, 2.695, 4.684], [1.55, 0.902, 5.268], [-6.212, 8.97, 5.263], [-4.656, 11.656, 5.264], [-4.656, 6.276, 5.276], [-3.102, 8.962, 5.265], [-3.106, 3.587, 5.287], [-1.554, 6.272, 5.281], [3.106, 3.59, 5.279], [-0.005, 3.588, 5.284], [-6.215, 8.978, 7.16], [-3.098, 8.959, 7.164], [-4.651, 11.649, 7.162], [1.55, 0.908, 7.167], [-4.662, 6.283, 7.179], [3.108, 3.583, 7.184], [1.55, 6.276, 7.194], [-1.551, 6.271, 7.186], [-0.005, 3.59, 7.19], [-3.095, 10.748, 7.741], [-6.217, 10.776, 7.742], [-4.665, 8.085, 7.748], [-4.651, 13.438, 7.754], [-1.546, 8.061, 7.76], [1.549, 2.7, 7.766], [0.003, 5.381, 7.785], [-3.114, 5.382, 7.79], [-1.558, 2.684, 7.799], [-3.073, 10.729, 9.64], [-6.221, 10.801, 9.642], [-4.675, 8.129, 9.644], [-9.275, 10.718, 9.65], [-1.537, 8.061, 9.665], [1.553, 2.706, 9.672], [-3.112, 5.418, 9.692], [-1.531, 2.676, 9.703], [0.006, 5.384, 9.697], [-3.085, 8.927, 10.238], [1.533, 0.932, 10.241], [-6.251, 9.03, 10.234], [-4.623, 11.588, 10.24], [-1.542, 6.268, 10.265], [0.001, 3.599, 10.272], [-4.703, 6.35, 10.279], [3.143, 3.518, 10.296], [1.543, 6.287, 10.364], [-6.547, 9.409, 12.157], [-4.421, 11.105, 12.16], [-2.986, 8.62, 12.17], [-5.137, 6.956, 12.191], [1.333, 1.137, 12.175], [3.485, 2.777, 12.208], [-1.547, 6.125, 12.205], [-0.109, 3.633, 12.213], [-3.796, 4.621, 12.325], [2.15, 5.08, 12.36], [-2.454, 10.378, 13.6], [-6.194, 11.469, 13.605], [-4.773, 9.029, 13.603], [-8.516, 10.137, 13.609], [-1.067, 7.939, 13.639], [-3.357, 6.609, 13.645], [1.707, 3.122, 13.655], [-0.579, 1.807, 13.66], [0.303, 5.522, 13.696], [-1.954, 4.218, 13.704], [-4.318, 10.924, 15.086], [-6.647, 9.577, 15.087], [-5.25, 7.157, 15.1], [3.601, 2.584, 15.111], [-2.923, 8.508, 15.112], [1.276, 1.233, 15.126], [-3.854, 4.738, 15.149], [2.204, 5.005, 15.158], [-1.529, 6.092, 15.169], [-0.123, 3.654, 15.177], [-1.06, 7.975, 16.574], [-2.454, 10.388, 16.547], [-8.509, 10.11, 16.551], [-0.589, 1.769, 16.584], [-1.991, 4.2, 16.594], [-3.393, 6.628, 16.572], [-4.786, 9.043, 16.545], [-6.178, 11.457, 16.55], [1.743, 3.116, 16.584], [0.34, 5.546, 16.596], [-1.527, 6.09, 18.032], [-2.923, 8.51, 18.01], [-4.315, 10.919, 17.999], [3.606, 2.576, 18.017], [2.204, 5.004, 18.036], [-3.856, 4.744, 18.032], [-5.253, 7.166, 18.01], [-6.646, 9.575, 17.999], [1.276, 1.231, 18.016], [-0.126, 3.658, 18.037], [-1.06, 7.977, 19.471], [-2.45, 10.384, 19.459], [-8.507, 10.107, 19.44], [-0.591, 1.771, 19.47], [-1.992, 4.203, 19.461], [-3.391, 6.633, 19.456], [-4.781, 9.04, 19.441], [-6.178, 11.452, 19.442], [1.738, 3.116, 19.472], [0.338, 5.547, 19.48], [-1.53, 6.102, 20.92], [-2.916, 8.511, 20.924], [-4.312, 10.914, 20.899], [3.602, 2.569, 20.91], [2.199, 5.004, 20.925], [-3.861, 4.755, 20.921], [-5.248, 7.164, 20.925], [-6.64, 9.569, 20.899], [1.277, 1.224, 20.908], [-0.13, 3.658, 20.928]]}}, {"contact_face": "(100)", "contact_strains_percent": [-3.8, -4.8], "area_angstrom2": 58.5, "formula": "Al103Co34N63", "electron_barrier_eV": 1.58, "hole_barrier_eV": 4.02, "interface_energy_J_per_m2": 1.69, "rough_electron_barrier_at_the_opposite_face_eV": 2.57, "k_mesh": [6, 4, 1], "largest_force_eV_per_angstrom": 0.077, "relaxation_settled": true, "thickest_mixed_layer_angstrom": 0.0, "contact_atoms": 74, "contact_atoms_over_3.6_angstrom_from_the_semiconductors": 55, "structure_from_the_learned_potential": {"lattice_angstrom": [[4.659, 2.69, 0.0], [-7.765, 8.069, 0.0], [0.832, 1.121, 37.058]], "species": ["Al", "Al", "Al", "Al", "Al", "Al", "Al", "Al", "Co", "Co", "Co", "Co", "Co", "Co", "Co", "Co", "Al", "Al", "Al", "Al", "Al", "Al", "Al", "Al", "Co", "Co", "Al", "Al", "Al", "Al", "Al", "Al", "Al", "N", "N", "N", "N", "N", "N", "N", "Al", "Al", "Al", "Al", "Al", "Al", "Al", "N", "N", "N", "N", "N", "N", "N", "Al", "Al", "Al", "Al", "Al", "Al", "Al", "N", "N", "N", "N", "N", "N", "N", "Al", "Al", "Al", "Al", "Al", "Al", "Al", "N", "N", "N", "N", "N", "N", "N", "Al", "Al", "Al", "Al", "Al", "Al", "Al", "N", "N", "N", "N", "N", "N", "N", "Al", "Al", "Al", "Al", "Al", "Al", "Al", "N", "N", "N", "N", "N", "N", "N", "Al", "Al", "Al", "Al", "Al", "Al", "Al", "N", "N", "N", "N", "N", "N", "N", "Al", "Al", "Al", "Al", "Al", "Al", "Al", "N", "N", "N", "N", "N", "N", "N", "Al", "Al", "Al", "Al", "Al", "Al", "Al", "N", "N", "N", "N", "N", "N", "N", "Al", "Al", "Al", "Al", "Al", "Al", "Al", "Al", "Co", "Co", "Co", "Co", "Co", "Co", "Co", "Co", "Al", "Al", "Al", "Al", "Al", "Al", "Al", "Al", "Co", "Co", "Co", "Co", "Co", "Co", "Co", "Co", "Al", "Al", "Al", "Al", "Al", "Al", "Al", "Al", "Co", "Co", "Co", "Co", "Co", "Co", "Co", "Co"], "cartesian_positions_angstrom": [[-3.887, 7.619, -16.024], [-1.558, 8.964, -16.024], [2.523, 1.896, -16.002], [0.192, 0.553, -16.001], [-2.531, 5.27, -16.003], [-0.203, 6.618, -16.004], [1.161, 4.257, -15.989], [-1.17, 2.911, -15.985], [-3.382, 9.435, -14.554], [-4.39, 5.802, -14.555], [0.683, 2.405, -14.537], [-0.681, 4.768, -14.539], [-5.732, 8.122, -14.529], [-2.043, 7.113, -14.533], [3.012, 3.73, -14.5], [-3.027, 3.432, -14.501], [-2.54, 5.301, -13.063], [0.213, 0.529, -13.061], [-1.139, 2.929, -13.059], [1.134, 4.242, -13.039], [-0.222, 6.659, -13.022], [2.548, 1.858, -13.02], [-1.548, 8.963, -13.007], [-3.883, 7.628, -13.009], [-3.022, 3.456, -11.736], [3.034, 3.724, -11.734], [-4.643, 8.049, -10.28], [-1.564, 8.093, -10.282], [-3.089, 10.729, -10.284], [-3.123, 5.406, -10.282], [-0.03, 5.377, -10.236], [1.537, 2.665, -10.235], [-1.49, 2.723, -10.095], [-1.57, 6.287, -9.681], [-6.21, 8.945, -9.68], [-3.106, 3.596, -9.664], [3.116, 3.58, -9.663], [-4.661, 6.264, -9.655], [-3.116, 8.97, -9.653], [0.037, 3.607, -9.614], [-1.564, 6.288, -7.752], [-6.207, 8.95, -7.751], [-4.663, 6.274, -7.747], [-3.109, 8.964, -7.746], [-3.114, 3.597, -7.728], [3.112, 3.573, -7.727], [0.019, 3.597, -7.704], [-1.553, 2.689, -7.196], [-3.105, 5.38, -7.178], [-0.004, 5.393, -7.176], [-7.763, 8.069, -7.177], [1.563, 2.679, -7.176], [-1.556, 8.071, -7.177], [-4.659, 8.064, -7.177], [-4.657, 8.067, -5.264], [-3.106, 5.384, -5.261], [-1.553, 8.071, -5.264], [-1.554, 2.688, -5.262], [-0.003, 5.387, -5.257], [0.004, -0.004, -5.261], [1.559, 2.682, -5.257], [1.554, 0.893, -4.687], [-4.659, 6.275, -4.688], [-3.107, 8.965, -4.688], [-3.104, 3.587, -4.693], [-1.555, 6.277, -4.687], [3.108, 3.587, -4.693], [0.001, 3.586, -4.7], [1.553, 0.897, -2.781], [-4.659, 6.276, -2.781], [-3.106, 8.966, -2.781], [-3.106, 3.586, -2.781], [-1.553, 6.276, -2.781], [3.106, 3.586, -2.781], [0.0, 3.586, -2.781], [-4.659, 8.069, -2.193], [-3.106, 5.38, -2.193], [-1.553, 8.069, -2.193], [-1.553, 2.69, -2.193], [0.0, 5.38, -2.193], [0.0, 0.0, -2.193], [1.553, 2.69, -2.193], [-4.659, 8.069, -0.294], [-3.106, 5.38, -0.294], [-1.553, 8.069, -0.294], [-1.553, 2.69, -0.294], [0.0, 5.38, -0.294], [0.0, 0.0, -0.294], [1.553, 2.69, -0.294], [1.553, 0.897, 0.294], [-4.659, 6.276, 0.294], [-3.106, 8.966, 0.294], [-3.106, 3.586, 0.294], [-1.553, 6.276, 0.294], [3.106, 3.586, 0.294], [0.0, 3.586, 0.294], [1.553, 0.897, 2.193], [-4.659, 6.276, 2.193], [-3.106, 8.966, 2.193], [-3.106, 3.586, 2.193], [-1.553, 6.276, 2.193], [3.106, 3.586, 2.193], [0.0, 3.586, 2.193], [-4.659, 8.069, 2.781], [-3.106, 5.38, 2.781], [-1.553, 8.069, 2.781], [-1.553, 2.69, 2.781], [0.0, 5.38, 2.781], [0.0, 0.0, 2.781], [1.553, 2.69, 2.781], [-4.657, 8.069, 4.669], [-3.105, 5.38, 4.669], [-1.552, 8.069, 4.671], [-1.552, 2.69, 4.669], [-0.0, 5.382, 4.671], [0.002, -0.002, 4.67], [1.554, 2.69, 4.669], [1.556, 0.895, 5.283], [-4.658, 6.276, 5.288], [-3.106, 8.962, 5.289], [-3.106, 3.589, 5.284], [-1.556, 6.277, 5.289], [3.108, 3.585, 5.278], [-0.0, 3.588, 5.279], [3.11, 3.582, 7.157], [-0.002, 3.592, 7.157], [1.552, 0.897, 7.162], [-3.106, 3.585, 7.163], [-4.661, 6.275, 7.168], [-3.103, 8.962, 7.17], [-1.554, 6.281, 7.171], [1.55, 2.694, 7.777], [-7.759, 8.064, 7.781], [-1.552, 2.685, 7.779], [-0.001, 5.386, 7.783], [-1.546, 8.072, 7.802], [-4.663, 8.064, 7.809], [-3.112, 5.378, 7.81], [1.55, 2.72, 9.645], [-1.527, 2.671, 9.646], [-7.748, 8.057, 9.652], [-0.001, 5.397, 9.654], [-4.653, 8.094, 9.676], [-3.082, 5.373, 9.677], [-1.545, 8.071, 9.679], [-0.02, 3.619, 10.278], [-3.094, 8.953, 10.286], [3.125, 3.55, 10.28], [-1.555, 6.288, 10.286], [1.526, 0.93, 10.327], [-3.092, 3.548, 10.34], [-4.669, 6.272, 10.432], [3.274, 3.151, 12.189], [-0.272, 3.914, 12.189], [1.106, 1.523, 12.202], [1.897, 5.529, 12.207], [-3.087, 8.792, 12.212], [-1.676, 6.349, 12.213], [-5.343, 7.302, 12.278], [-4.078, 5.109, 12.283], [1.505, 3.529, 13.645], [-0.823, 2.188, 13.644], [-7.241, 7.889, 13.662], [-4.883, 9.247, 13.665], [0.129, 5.877, 13.665], [-2.169, 4.553, 13.667], [-1.239, 8.22, 13.698], [-3.513, 6.906, 13.702], [1.018, 1.684, 15.162], [1.992, 5.376, 15.163], [3.346, 3.032, 15.169], [-0.335, 4.028, 15.172], [-5.387, 7.399, 15.182], [-4.024, 5.037, 15.183], [-3.061, 8.748, 15.2], [-1.692, 6.378, 15.203], [-2.178, 4.528, 16.657], [-3.541, 6.888, 16.658], [-4.906, 9.252, 16.651], [1.506, 3.531, 16.649], [0.154, 5.875, 16.655], [-1.209, 8.235, 16.656], [-7.232, 7.909, 16.651], [-0.824, 2.186, 16.65], [1.994, 5.375, 18.125], [-4.022, 5.036, 18.118], [-5.387, 7.398, 18.109], [1.016, 1.686, 18.116], [-0.337, 4.03, 18.124], [-1.694, 6.38, 18.117], [-3.057, 8.743, 18.109], [3.347, 3.031, 18.116], [-2.18, 4.534, 19.602], [-3.539, 6.89, 19.563], [-4.901, 9.248, 19.563], [1.507, 3.529, 19.581], [0.149, 5.88, 19.58], [-1.21, 8.234, 19.562], [-7.23, 7.902, 19.565], [-0.823, 2.185, 19.603]]}, "structure_relaxed_in_r2scan": {"lattice_angstrom": [[4.659, 2.69, 0.0], [-7.765, 8.069, 0.0], [0.857, 1.139, 37.07]], "species": ["Al", "Al", "Al", "Al", "Al", "Al", "Al", "Al", "Co", "Co", "Co", "Co", "Co", "Co", "Co", "Co", "Al", "Al", "Al", "Al", "Al", "Al", "Al", "Al", "Co", "Co", "Al", "Al", "Al", "Al", "Al", "Al", "Al", "N", "N", "N", "N", "N", "N", "N", "Al", "Al", "Al", "Al", "Al", "Al", "Al", "N", "N", "N", "N", "N", "N", "N", "Al", "Al", "Al", "Al", "Al", "Al", "Al", "N", "N", "N", "N", "N", "N", "N", "Al", "Al", "Al", "Al", "Al", "Al", "Al", "N", "N", "N", "N", "N", "N", "N", "Al", "Al", "Al", "Al", "Al", "Al", "Al", "N", "N", "N", "N", "N", "N", "N", "Al", "Al", "Al", "Al", "Al", "Al", "Al", "N", "N", "N", "N", "N", "N", "N", "Al", "Al", "Al", "Al", "Al", "Al", "Al", "N", "N", "N", "N", "N", "N", "N", "Al", "Al", "Al", "Al", "Al", "Al", "Al", "N", "N", "N", "N", "N", "N", "N", "Al", "Al", "Al", "Al", "Al", "Al", "Al", "N", "N", "N", "N", "N", "N", "N", "Al", "Al", "Al", "Al", "Al", "Al", "Al", "Al", "Co", "Co", "Co", "Co", "Co", "Co", "Co", "Co", "Al", "Al", "Al", "Al", "Al", "Al", "Al", "Al", "Co", "Co", "Co", "Co", "Co", "Co", "Co", "Co", "Al", "Al", "Al", "Al", "Al", "Al", "Al", "Al", "Co", "Co", "Co", "Co", "Co", "Co", "Co", "Co"], "cartesian_positions_angstrom": [[-3.917, 7.602, -16.038], [-1.587, 8.946, -16.039], [2.495, 1.878, -16.011], [0.164, 0.536, -16.013], [-2.559, 5.253, -16.016], [-0.231, 6.601, -16.015], [1.134, 4.24, -15.999], [-1.196, 2.894, -15.996], [-3.412, 9.415, -14.565], [-4.422, 5.786, -14.567], [0.654, 2.392, -14.542], [-0.708, 4.749, -14.545], [-5.763, 8.103, -14.539], [-2.076, 7.095, -14.543], [2.983, 3.718, -14.508], [-3.053, 3.414, -14.51], [-2.579, 5.288, -13.084], [0.184, 0.501, -13.081], [-1.172, 2.91, -13.063], [1.119, 4.234, -13.036], [-0.249, 6.644, -13.034], [2.523, 1.842, -13.032], [-1.584, 8.93, -13.01], [-3.928, 7.612, -13.01], [-3.046, 3.461, -11.73], [3.027, 3.701, -11.729], [-4.611, 8.053, -10.342], [-1.544, 8.119, -10.342], [-3.078, 10.732, -10.302], [-3.116, 5.418, -10.302], [-0.036, 5.38, -10.275], [1.535, 2.658, -10.274], [-1.485, 2.729, -10.143], [-1.565, 6.31, -9.687], [-6.188, 8.939, -9.686], [-3.1, 3.601, -9.662], [3.121, 3.584, -9.661], [-4.65, 6.278, -9.654], [-3.099, 8.973, -9.654], [0.038, 3.608, -9.613], [-1.557, 6.295, -7.782], [-6.198, 8.953, -7.782], [-4.656, 6.279, -7.772], [-3.102, 8.967, -7.772], [-3.109, 3.6, -7.763], [3.116, 3.577, -7.763], [0.02, 3.598, -7.729], [-1.552, 2.691, -7.181], [-3.098, 5.384, -7.169], [-0.0, 5.396, -7.17], [-7.757, 8.074, -7.169], [1.567, 2.682, -7.17], [-1.55, 8.076, -7.164], [-4.652, 8.069, -7.164], [-4.655, 8.07, -5.273], [-3.102, 5.384, -5.273], [-1.551, 8.073, -5.273], [-1.553, 2.69, -5.274], [-0.0, 5.388, -5.271], [0.006, 0.001, -5.273], [1.56, 2.685, -5.271], [1.556, 0.897, -4.674], [-4.656, 6.276, -4.675], [-3.104, 8.969, -4.675], [-3.103, 3.588, -4.678], [-1.551, 6.279, -4.674], [3.109, 3.588, -4.678], [0.003, 3.588, -4.685], [1.553, 0.897, -2.781], [-4.659, 6.276, -2.781], [-3.106, 8.966, -2.781], [-3.106, 3.586, -2.781], [-1.553, 6.276, -2.781], [3.106, 3.586, -2.781], [0.0, 3.586, -2.781], [-4.659, 8.069, -2.193], [-3.106, 5.38, -2.193], [-1.553, 8.069, -2.193], [-1.553, 2.69, -2.193], [0.0, 5.38, -2.193], [0.0, 0.0, -2.193], [1.553, 2.69, -2.193], [-4.659, 8.069, -0.294], [-3.106, 5.38, -0.294], [-1.553, 8.069, -0.294], [-1.553, 2.69, -0.294], [0.0, 5.38, -0.294], [0.0, 0.0, -0.294], [1.553, 2.69, -0.294], [1.553, 0.897, 0.294], [-4.659, 6.276, 0.294], [-3.106, 8.966, 0.294], [-3.106, 3.586, 0.294], [-1.553, 6.276, 0.294], [3.106, 3.586, 0.294], [0.0, 3.586, 0.294], [1.553, 0.897, 2.193], [-4.659, 6.276, 2.193], [-3.106, 8.966, 2.193], [-3.106, 3.586, 2.193], [-1.553, 6.276, 2.193], [3.106, 3.586, 2.193], [0.0, 3.586, 2.193], [-4.659, 8.069, 2.781], [-3.106, 5.38, 2.781], [-1.553, 8.069, 2.781], [-1.553, 2.69, 2.781], [0.0, 5.38, 2.781], [0.0, 0.0, 2.781], [1.553, 2.69, 2.781], [-4.658, 8.068, 4.679], [-3.106, 5.38, 4.679], [-1.553, 8.069, 4.682], [-1.552, 2.69, 4.678], [-0.001, 5.382, 4.68], [0.002, -0.003, 4.68], [1.554, 2.69, 4.678], [1.556, 0.896, 5.275], [-4.658, 6.276, 5.283], [-3.106, 8.962, 5.28], [-3.105, 3.589, 5.276], [-1.557, 6.277, 5.281], [3.109, 3.585, 5.268], [0.0, 3.589, 5.269], [3.113, 3.58, 7.164], [-0.001, 3.594, 7.164], [1.553, 0.899, 7.173], [-3.103, 3.584, 7.175], [-4.659, 6.275, 7.183], [-3.102, 8.959, 7.18], [-1.556, 6.28, 7.182], [1.55, 2.699, 7.75], [-7.757, 8.061, 7.756], [-1.546, 2.681, 7.751], [-0.002, 5.389, 7.758], [-1.546, 8.071, 7.778], [-4.664, 8.068, 7.788], [-3.11, 5.374, 7.792], [1.547, 2.73, 9.643], [-1.519, 2.661, 9.644], [-7.743, 8.055, 9.655], [0.001, 5.4, 9.658], [-4.657, 8.097, 9.686], [-3.083, 5.368, 9.692], [-1.543, 8.073, 9.685], [-0.023, 3.626, 10.239], [-3.091, 8.953, 10.258], [3.131, 3.54, 10.24], [-1.553, 6.291, 10.259], [1.52, 0.951, 10.277], [-3.075, 3.528, 10.284], [-4.664, 6.28, 10.368], [3.274, 3.155, 12.169], [-0.27, 3.913, 12.169], [1.109, 1.518, 12.192], [1.894, 5.537, 12.197], [-3.085, 8.792, 12.198], [-1.675, 6.351, 12.2], [-5.342, 7.301, 12.323], [-4.078, 5.112, 12.342], [1.504, 3.526, 13.614], [-0.827, 2.189, 13.611], [-7.25, 7.888, 13.645], [-4.88, 9.25, 13.648], [0.123, 5.87, 13.648], [-2.165, 4.555, 13.648], [-1.252, 8.214, 13.694], [-3.507, 6.912, 13.703], [1.015, 1.684, 15.144], [1.991, 5.376, 15.145], [3.34, 3.038, 15.154], [-0.334, 4.021, 15.158], [-5.39, 7.4, 15.174], [-4.025, 5.035, 15.177], [-3.065, 8.753, 15.197], [-1.691, 6.373, 15.199], [-2.179, 4.525, 16.634], [-3.543, 6.888, 16.639], [-4.91, 9.255, 16.627], [1.503, 3.531, 16.622], [0.154, 5.872, 16.631], [-1.212, 8.235, 16.635], [-7.237, 7.913, 16.628], [-0.827, 2.186, 16.624], [1.993, 5.374, 18.115], [-4.023, 5.032, 18.108], [-5.39, 7.4, 18.099], [1.012, 1.69, 18.106], [-0.338, 4.028, 18.115], [-1.694, 6.377, 18.107], [-3.061, 8.745, 18.099], [3.343, 3.035, 18.106], [-2.182, 4.535, 19.595], [-3.542, 6.89, 19.553], [-4.905, 9.25, 19.555], [1.504, 3.53, 19.578], [0.148, 5.879, 19.575], [-1.213, 8.233, 19.552], [-7.234, 7.904, 19.556], [-0.826, 2.185, 19.598]]}}, {"contact_face": "(100)", "contact_strains_percent": [-0.1, -6.8], "area_angstrom2": 66.8, "formula": "Al117Co40N72", "electron_barrier_eV": 1.68, "hole_barrier_eV": 3.93, "interface_energy_J_per_m2": 1.77, "rough_electron_barrier_at_the_opposite_face_eV": 2.13, "k_mesh": [4, 4, 1], "largest_force_eV_per_angstrom": 0.107, "relaxation_settled": true, "thickest_mixed_layer_angstrom": 0.0, "contact_atoms": 85, "contact_atoms_over_3.6_angstrom_from_the_semiconductors": 62, "structure_from_the_learned_potential": {"lattice_angstrom": [[-3.106, 5.38, 0.0], [-7.765, -8.069, 0.0], [-1.73, -5.723, 37.042]], "species": ["Co", "Co", "Co", "Co", "Co", "Co", "Co", "Co", "Co", "Al", "Al", "Al", "Al", "Al", "Al", "Al", "Al", "Al", "Co", "Co", "Co", "Co", "Al", "Al", "Al", "Al", "Al", "Al", "Al", "Al", "N", "N", "N", "N", "N", "N", "N", "N", "Al", "Al", "Al", "Al", "Al", "Al", "Al", "Al", "N", "N", "N", "N", "N", "N", "N", "N", "Al", "Al", "Al", "Al", "Al", "Al", "Al", "Al", "N", "N", "N", "N", "N", "N", "N", "N", "Al", "Al", "Al", "Al", "Al", "Al", "Al", "Al", "N", "N", "N", "N", "N", "N", "N", "N", "Al", "Al", "Al", "Al", "Al", "Al", "Al", "Al", "N", "N", "N", "N", "N", "N", "N", "N", "Al", "Al", "Al", "Al", "Al", "Al", "Al", "Al", "N", "N", "N", "N", "N", "N", "N", "N", "Al", "Al", "Al", "Al", "Al", "Al", "Al", "Al", "N", "N", "N", "N", "N", "N", "N", "N", "Al", "Al", "Al", "Al", "Al", "Al", "Al", "Al", "N", "N", "N", "N", "N", "N", "N", "N", "Al", "Al", "Al", "Al", "Al", "Al", "Al", "Al", "N", "N", "N", "N", "N", "N", "N", "N", "Al", "Al", "Al", "Al", "Al", "Al", "Al", "Al", "Al", "Co", "Co", "Co", "Co", "Co", "Co", "Co", "Co", "Co", "Al", "Al", "Al", "Al", "Al", "Al", "Al", "Al", "Al", "Co", "Co", "Co", "Co", "Co", "Co", "Co", "Co", "Co", "Al", "Al", "Al", "Al", "Al", "Al", "Al", "Al", "Al", "Co", "Co", "Co", "Co", "Co", "Co", "Co", "Co", "Co", "Al", "Al", "Al", "Al", "Al", "Al", "Al", "Al", "Al"], "cartesian_positions_angstrom": [[-8.144, -5.195, -14.617], [-2.622, 4.288, -14.613], [-6.764, -2.839, -14.581], [-4.009, 1.934, -14.576], [-5.386, -0.45, -14.56], [-9.003, -1.366, -14.55], [-1.756, 0.459, -14.549], [-4.52, -4.343, -14.526], [-3.137, -1.941, -14.526], [-7.707, -7.181, -13.14], [-2.178, 2.412, -13.118], [-8.593, -3.318, -13.099], [-3.615, -0.0, -13.086], [-6.404, -4.808, -13.089], [-5.001, -2.42, -13.076], [-7.148, -0.896, -13.07], [-4.372, 3.906, -13.07], [-5.77, 1.52, -13.044], [-9.004, -1.461, -11.802], [-1.754, 0.573, -11.8], [-4.565, -4.372, -11.741], [-3.13, -1.899, -11.74], [-10.812, -2.73, -10.357], [-1.549, 2.646, -10.34], [-7.733, -2.688, -10.275], [-4.619, 2.659, -10.239], [-6.206, -0.008, -10.213], [-6.248, -5.281, -10.16], [-4.71, -2.649, -10.137], [-3.186, -0.034, -10.127], [-1.541, 0.843, -9.726], [-9.312, -1.755, -9.72], [-3.066, 3.566, -9.707], [-7.818, -4.463, -9.67], [-3.1, -1.828, -9.625], [-4.658, -4.452, -9.623], [-4.682, 0.893, -9.607], [-6.234, -1.775, -9.604], [-1.541, 0.881, -7.77], [-3.088, 3.581, -7.774], [-9.314, -1.784, -7.765], [-7.791, -4.476, -7.743], [-3.095, -1.808, -7.696], [-4.654, -4.475, -7.694], [-4.664, 0.899, -7.697], [-6.226, -1.786, -7.695], [-10.858, -2.692, -7.213], [-6.222, -5.373, -7.201], [-3.096, -0.006, -7.19], [-1.554, 2.666, -7.197], [-7.782, -2.688, -7.176], [-4.641, 2.696, -7.173], [-4.662, -2.683, -7.16], [-6.217, 0.005, -7.148], [-7.774, -2.691, -5.257], [-6.214, 0.002, -5.238], [-4.647, 2.694, -5.254], [-6.219, -5.381, -5.264], [-4.66, -2.688, -5.241], [-3.096, 0.0, -5.259], [-9.318, -5.387, -5.271], [0.005, -0.002, -5.276], [-9.323, -1.791, -4.695], [-4.667, -4.484, -4.692], [-3.102, -1.794, -4.694], [-7.769, -4.485, -4.698], [-6.218, -1.795, -4.69], [-4.653, 0.896, -4.694], [-3.098, 3.588, -4.695], [-1.546, 0.892, -4.697], [-9.318, -1.793, -2.781], [-4.659, -4.483, -2.781], [-3.106, -1.793, -2.781], [-7.765, -4.483, -2.781], [-6.212, -1.793, -2.781], [-4.659, 0.897, -2.781], [-3.106, 3.586, -2.781], [-1.553, 0.897, -2.781], [-7.765, -2.69, -2.193], [-6.212, 0.0, -2.193], [-4.659, 2.69, -2.193], [-6.212, -5.38, -2.193], [-4.659, -2.69, -2.193], [-3.106, 0.0, -2.193], [-9.318, -5.38, -2.193], [0.0, 0.0, -2.193], [-7.765, -2.69, -0.294], [-6.212, 0.0, -0.294], [-4.659, 2.69, -0.294], [-6.212, -5.38, -0.294], [-4.659, -2.69, -0.294], [-3.106, 0.0, -0.294], [-9.318, -5.38, -0.294], [0.0, 0.0, -0.294], [-9.318, -1.793, 0.294], [-4.659, -4.483, 0.294], [-3.106, -1.793, 0.294], [-7.765, -4.483, 0.294], [-6.212, -1.793, 0.294], [-4.659, 0.897, 0.294], [-3.106, 3.586, 0.294], [-1.553, 0.897, 0.294], [-9.318, -1.793, 2.193], [-4.659, -4.483, 2.193], [-3.106, -1.793, 2.193], [-7.765, -4.483, 2.193], [-6.212, -1.793, 2.193], [-4.659, 0.897, 2.193], [-3.106, 3.586, 2.193], [-1.553, 0.897, 2.193], [-7.765, -2.69, 2.781], [-6.212, 0.0, 2.781], [-4.659, 2.69, 2.781], [-6.212, -5.38, 2.781], [-4.659, -2.69, 2.781], [-3.106, 0.0, 2.781], [-9.318, -5.38, 2.781], [0.0, 0.0, 2.781], [-7.762, -2.689, 4.672], [-6.211, -0.0, 4.671], [-4.66, 2.689, 4.67], [-6.21, -5.38, 4.669], [-4.658, -2.69, 4.67], [-3.106, 0.001, 4.67], [-9.316, -5.378, 4.67], [0.001, -0.0, 4.669], [-9.317, -1.793, 5.285], [-4.66, -4.483, 5.288], [-3.108, -1.793, 5.284], [-7.76, -4.483, 5.284], [-6.209, -1.794, 5.289], [-4.661, 0.895, 5.282], [-3.107, 3.585, 5.279], [-1.552, 0.897, 5.278], [-1.55, 0.903, 7.157], [-3.11, 3.581, 7.158], [-7.759, -4.479, 7.165], [-3.106, -1.79, 7.164], [-4.667, 0.894, 7.163], [-9.317, -1.798, 7.166], [-4.656, -4.484, 7.169], [-6.212, -1.791, 7.172], [-9.312, -5.371, 7.772], [-3.104, 0.007, 7.78], [-4.668, 2.684, 7.78], [-3.108, 5.373, 7.781], [-7.763, -2.687, 7.789], [-6.22, -0.001, 7.802], [-4.654, -2.694, 7.81], [-6.203, -5.385, 7.81], [-9.308, -5.351, 9.643], [-3.096, 0.042, 9.647], [-0.028, -0.024, 9.649], [-4.68, 2.672, 9.653], [-7.764, -2.684, 9.664], [-4.66, -2.662, 9.677], [-6.232, -5.389, 9.678], [-6.221, -0.007, 9.68], [-4.674, 0.875, 10.282], [-1.524, 0.942, 10.282], [-7.749, -4.461, 10.284], [-3.128, 3.541, 10.284], [-6.216, -1.795, 10.289], [-3.077, -1.751, 10.332], [-9.333, -1.84, 10.344], [-4.646, -4.488, 10.428], [-3.306, 3.095, 12.186], [-1.247, 1.298, 12.186], [-2.631, -1.128, 12.202], [-4.723, 0.631, 12.202], [-9.684, -2.562, 12.208], [-7.593, -4.307, 12.206], [-6.159, -1.84, 12.215], [-3.96, -3.44, 12.274], [-8.352, -0.27, 12.284], [-0.727, -0.492, 13.636], [-5.194, 2.48, 13.654], [-7.13, -6.157, 13.661], [-9.347, -4.672, 13.662], [-2.978, 0.991, 13.665], [-4.374, -1.403, 13.68], [-7.949, -2.281, 13.679], [-6.557, 0.091, 13.695], [-5.765, -3.773, 13.701], [-2.534, -0.946, 15.156], [-9.79, -2.735, 15.156], [-3.396, 2.943, 15.159], [-1.163, 1.446, 15.161], [-3.913, -3.336, 15.174], [-8.408, -0.346, 15.175], [-4.768, 0.55, 15.186], [-7.554, -4.232, 15.186], [-6.16, -1.841, 15.2], [-4.343, -1.392, 16.644], [-5.207, 2.494, 16.638], [-2.964, 1.0, 16.643], [-5.732, -3.786, 16.643], [-6.593, 0.102, 16.646], [-7.115, -6.178, 16.636], [-7.981, -2.289, 16.645], [-0.725, -0.496, 16.632], [-9.359, -4.679, 16.641], [-4.779, 0.551, 18.097], [-2.534, -0.943, 18.093], [-3.398, 2.943, 18.095], [-6.166, -1.843, 18.096], [-3.918, -3.336, 18.094], [-7.547, -4.234, 18.096], [-8.409, -0.348, 18.097], [-1.157, 1.448, 18.096], [-9.787, -2.737, 18.096], [-4.354, -1.393, 19.536], [-5.208, 2.491, 19.538], [-2.966, 1.001, 19.561], [-5.738, -3.787, 19.539], [-6.596, 0.098, 19.56], [-7.112, -6.175, 19.546], [-7.978, -2.292, 19.566], [-0.72, -0.494, 19.541], [-9.352, -4.678, 19.566], [-4.781, 0.549, 21.014], [-2.537, -0.94, 20.991], [-3.393, 2.944, 21.015], [-6.171, -1.845, 21.015], [-3.924, -3.343, 20.991], [-7.547, -4.232, 21.028], [-8.41, -0.348, 21.022], [-1.155, 1.448, 21.021], [-9.784, -2.736, 21.029]]}, "structure_relaxed_in_r2scan": {"lattice_angstrom": [[-3.106, 5.38, 0.0], [-7.765, -8.069, 0.0], [-1.737, -5.721, 37.083]], "species": ["Co", "Co", "Co", "Co", "Co", "Co", "Co", "Co", "Co", "Al", "Al", "Al", "Al", "Al", "Al", "Al", "Al", "Al", "Co", "Co", "Co", "Co", "Al", "Al", "Al", "Al", "Al", "Al", "Al", "Al", "N", "N", "N", "N", "N", "N", "N", "N", "Al", "Al", "Al", "Al", "Al", "Al", "Al", "Al", "N", "N", "N", "N", "N", "N", "N", "N", "Al", "Al", "Al", "Al", "Al", "Al", "Al", "Al", "N", "N", "N", "N", "N", "N", "N", "N", "Al", "Al", "Al", "Al", "Al", "Al", "Al", "Al", "N", "N", "N", "N", "N", "N", "N", "N", "Al", "Al", "Al", "Al", "Al", "Al", "Al", "Al", "N", "N", "N", "N", "N", "N", "N", "N", "Al", "Al", "Al", "Al", "Al", "Al", "Al", "Al", "N", "N", "N", "N", "N", "N", "N", "N", "Al", "Al", "Al", "Al", "Al", "Al", "Al", "Al", "N", "N", "N", "N", "N", "N", "N", "N", "Al", "Al", "Al", "Al", "Al", "Al", "Al", "Al", "N", "N", "N", "N", "N", "N", "N", "N", "Al", "Al", "Al", "Al", "Al", "Al", "Al", "Al", "N", "N", "N", "N", "N", "N", "N", "N", "Al", "Al", "Al", "Al", "Al", "Al", "Al", "Al", "Al", "Co", "Co", "Co", "Co", "Co", "Co", "Co", "Co", "Co", "Al", "Al", "Al", "Al", "Al", "Al", "Al", "Al", "Al", "Co", "Co", "Co", "Co", "Co", "Co", "Co", "Co", "Co", "Al", "Al", "Al", "Al", "Al", "Al", "Al", "Al", "Al", "Co", "Co", "Co", "Co", "Co", "Co", "Co", "Co", "Co", "Al", "Al", "Al", "Al", "Al", "Al", "Al", "Al", "Al"], "cartesian_positions_angstrom": [[-8.129, -5.198, -14.646], [-2.613, 4.288, -14.641], [-6.748, -2.842, -14.611], [-3.999, 1.932, -14.605], [-5.374, -0.454, -14.586], [-8.989, -1.372, -14.578], [-1.749, 0.459, -14.579], [-4.508, -4.349, -14.55], [-3.127, -1.941, -14.55], [-7.698, -7.193, -13.178], [-2.16, 2.415, -13.151], [-8.574, -3.316, -13.13], [-3.595, -0.003, -13.104], [-6.382, -4.829, -13.118], [-4.983, -2.43, -13.098], [-7.146, -0.898, -13.085], [-4.373, 3.914, -13.096], [-5.768, 1.521, -13.064], [-9.013, -1.483, -11.794], [-1.735, 0.597, -11.79], [-4.564, -4.381, -11.747], [-3.121, -1.894, -11.746], [-10.812, -2.733, -10.393], [-1.558, 2.652, -10.379], [-7.736, -2.696, -10.312], [-4.622, 2.659, -10.294], [-6.21, -0.012, -10.27], [-6.254, -5.275, -10.207], [-4.721, -2.641, -10.189], [-3.203, -0.027, -10.183], [-1.549, 0.848, -9.717], [-9.318, -1.751, -9.711], [-3.073, 3.565, -9.701], [-7.822, -4.467, -9.665], [-3.109, -1.819, -9.632], [-4.667, -4.447, -9.627], [-4.69, 0.896, -9.608], [-6.241, -1.777, -9.603], [-1.542, 0.882, -7.809], [-3.092, 3.581, -7.802], [-9.318, -1.784, -7.802], [-7.79, -4.479, -7.769], [-3.098, -1.804, -7.744], [-4.657, -4.473, -7.74], [-4.667, 0.9, -7.729], [-6.226, -1.786, -7.724], [-10.86, -2.692, -7.198], [-6.22, -5.373, -7.185], [-3.097, -0.003, -7.178], [-1.556, 2.669, -7.182], [-7.783, -2.687, -7.167], [-4.646, 2.697, -7.165], [-4.66, -2.683, -7.151], [-6.22, 0.008, -7.141], [-7.775, -2.69, -5.27], [-6.215, 0.003, -5.253], [-4.651, 2.695, -5.268], [-6.218, -5.38, -5.277], [-4.66, -2.688, -5.258], [-3.099, 0.0, -5.274], [-9.32, -5.388, -5.281], [0.002, -0.0, -5.289], [-9.323, -1.79, -4.681], [-4.666, -4.483, -4.676], [-3.104, -1.793, -4.678], [-7.77, -4.485, -4.683], [-6.218, -1.794, -4.676], [-4.655, 0.897, -4.679], [-3.101, 3.588, -4.681], [-1.55, 0.892, -4.682], [-9.318, -1.793, -2.781], [-4.659, -4.483, -2.781], [-3.106, -1.793, -2.781], [-7.765, -4.483, -2.781], [-6.212, -1.793, -2.781], [-4.659, 0.897, -2.781], [-3.106, 3.586, -2.781], [-1.553, 0.897, -2.781], [-7.765, -2.69, -2.193], [-6.212, 0.0, -2.193], [-4.659, 2.69, -2.193], [-6.212, -5.38, -2.193], [-4.659, -2.69, -2.193], [-3.106, 0.0, -2.193], [-9.318, -5.38, -2.193], [0.0, 0.0, -2.193], [-7.765, -2.69, -0.294], [-6.212, 0.0, -0.294], [-4.659, 2.69, -0.294], [-6.212, -5.38, -0.294], [-4.659, -2.69, -0.294], [-3.106, 0.0, -0.294], [-9.318, -5.38, -0.294], [0.0, 0.0, -0.294], [-9.318, -1.793, 0.294], [-4.659, -4.483, 0.294], [-3.106, -1.793, 0.294], [-7.765, -4.483, 0.294], [-6.212, -1.793, 0.294], [-4.659, 0.897, 0.294], [-3.106, 3.586, 0.294], [-1.553, 0.897, 0.294], [-9.318, -1.793, 2.193], [-4.659, -4.483, 2.193], [-3.106, -1.793, 2.193], [-7.765, -4.483, 2.193], [-6.212, -1.793, 2.193], [-4.659, 0.897, 2.193], [-3.106, 3.586, 2.193], [-1.553, 0.897, 2.193], [-7.765, -2.69, 2.781], [-6.212, 0.0, 2.781], [-4.659, 2.69, 2.781], [-6.212, -5.38, 2.781], [-4.659, -2.69, 2.781], [-3.106, 0.0, 2.781], [-9.318, -5.38, 2.781], [0.0, 0.0, 2.781], [-7.763, -2.69, 4.684], [-6.214, -0.001, 4.682], [-4.663, 2.689, 4.68], [-6.211, -5.381, 4.681], [-4.66, -2.69, 4.681], [-3.108, 0.002, 4.68], [-9.316, -5.378, 4.68], [-0.0, -0.001, 4.68], [-9.318, -1.794, 5.277], [-4.662, -4.482, 5.283], [-3.11, -1.792, 5.276], [-7.76, -4.483, 5.276], [-6.21, -1.793, 5.281], [-4.664, 0.895, 5.272], [-3.109, 3.584, 5.268], [-1.553, 0.898, 5.268], [-1.55, 0.906, 7.166], [-3.112, 3.578, 7.166], [-7.756, -4.48, 7.178], [-3.107, -1.784, 7.176], [-4.67, 0.895, 7.171], [-9.319, -1.802, 7.18], [-4.66, -4.484, 7.186], [-6.212, -1.792, 7.184], [-9.312, -5.367, 7.75], [-3.104, 0.017, 7.754], [-4.67, 2.684, 7.756], [-3.114, 5.368, 7.754], [-7.762, -2.687, 7.766], [-6.22, -0.001, 7.775], [-4.652, -2.688, 7.788], [-6.206, -5.39, 7.79], [-9.308, -5.346, 9.649], [-3.1, 0.058, 9.649], [-0.038, -0.033, 9.65], [-4.69, 2.674, 9.657], [-7.765, -2.687, 9.671], [-4.659, -2.657, 9.689], [-6.229, -5.399, 9.692], [-6.231, -0.005, 9.685], [-4.685, 0.876, 10.25], [-1.524, 0.95, 10.242], [-7.746, -4.461, 10.253], [-3.136, 3.53, 10.243], [-6.22, -1.791, 10.263], [-3.074, -1.725, 10.281], [-9.35, -1.865, 10.287], [-4.655, -4.478, 10.36], [-3.304, 3.101, 12.169], [-1.248, 1.295, 12.169], [-2.636, -1.134, 12.197], [-4.727, 0.634, 12.186], [-9.678, -2.554, 12.202], [-7.588, -4.31, 12.19], [-6.16, -1.841, 12.204], [-3.962, -3.442, 12.327], [-8.351, -0.27, 12.346], [-0.724, -0.493, 13.607], [-5.184, 2.478, 13.636], [-7.135, -6.157, 13.644], [-9.343, -4.675, 13.631], [-2.978, 0.985, 13.634], [-4.377, -1.406, 13.667], [-7.94, -2.287, 13.66], [-6.541, 0.086, 13.688], [-5.772, -3.77, 13.7], [-2.53, -0.948, 15.14], [-9.788, -2.735, 15.139], [-3.389, 2.944, 15.142], [-1.165, 1.442, 15.145], [-3.91, -3.338, 15.169], [-8.407, -0.348, 15.17], [-4.76, 0.552, 15.178], [-7.558, -4.238, 15.178], [-6.16, -1.843, 15.196], [-4.338, -1.394, 16.624], [-5.202, 2.495, 16.615], [-2.96, 0.998, 16.618], [-5.731, -3.787, 16.623], [-6.588, 0.101, 16.624], [-7.116, -6.18, 16.612], [-7.981, -2.292, 16.618], [-0.723, -0.498, 16.607], [-9.359, -4.682, 16.613], [-4.774, 0.55, 18.09], [-2.528, -0.942, 18.086], [-3.392, 2.942, 18.087], [-6.166, -1.845, 18.088], [-3.915, -3.338, 18.087], [-7.549, -4.237, 18.088], [-8.408, -0.351, 18.089], [-1.154, 1.447, 18.089], [-9.784, -2.738, 18.087], [-4.351, -1.395, 19.534], [-5.204, 2.492, 19.536], [-2.963, 0.999, 19.557], [-5.737, -3.788, 19.535], [-6.594, 0.097, 19.554], [-7.11, -6.176, 19.545], [-7.976, -2.293, 19.559], [-0.716, -0.496, 19.54], [-9.35, -4.679, 19.561], [-4.778, 0.548, 21.02], [-2.532, -0.94, 20.996], [-3.385, 2.942, 21.022], [-6.172, -1.846, 21.021], [-3.922, -3.345, 20.996], [-7.547, -4.234, 21.036], [-8.41, -0.35, 21.028], [-1.15, 1.448, 21.028], [-9.777, -2.738, 21.036]]}}], "notes_on_the_results": {"notes": ["the search could add or remove atoms at the chemical potentials given, as if from a reservoir, and the interface energy includes what that gained; had the two crystals been their only source, with pure elements left over, the same cells would give 2.15 J/m², or less if those elements reacted in turn"]}, "run_times": ["structure search with the learned potential PET-MAD, 7 runs (110 to 257 atoms): 547 to 1,112 s each on 16 vCPUs (AMD EPYC, Intel Xeon).", "r²SCAN relaxation in our DFT code, 3 runs (200 to 257 atoms): 189 to 464 s each on 16 vCPUs (AMD EPYC, Intel Xeon).", "r²SCAN single point in our DFT code (257 atoms): 1,714 s on 16 vCPUs (AMD EPYC).", "r²SCAN single point in our DFT code, 2 runs (200 to 229 atoms): 213 to 242 s each on 16 vCPUs (AMD EPYC)."]}